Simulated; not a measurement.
{"formula": "ZnSe", "space_group": "F-43m", "property": "point defect", "of": {"defect": "interstitial H"}, "method": {"name": "HSE06 supercell at one k-point, with the atoms relaxed from where r²SCAN left them after a search in PBEsol, and corrected for its size, with r²SCAN's changes of energy in a larger supercell of 128 atoms", "program": "VASP 6.6.1, with our DFT code for the band gap and the permittivities, and pydefect 0.10.1 for the correction", "known_error": "Hydrogen's levels were 0.09 eV from measured ones on average in eight semiconductors; those tests had no larger supercell and no relaxation in the hybrid."}, "notes": ["Charges from +1 to −1 were calculated, in a supercell of 54 atoms whose images lie 12.0 Å apart. There, at one mean-value k-point, away from Γ, VASP relaxed eleven defect structures with PBEsol, and then, with r²SCAN, the best at each charge that the defect held. A relaxation stops, often at its first step in the second functional, once it is predicted to gain under 4 meV more in the first or 8 meV in the second, and that gain is counted. One that runs out of steps may have up to 50 meV left. The size correction (after Kumagai and Oba) uses a static permittivity of 9.5.", "Only the nearest neighbours are listed, so longer bonds may be left out.", "The remaining notes are on the crystal's structure and ground state.", "The gap in r²SCAN is typically 20 to 30% too narrow, by our tests."], "caution": "Some of these results are doubtful; see the notes after them.", "structure": {"cell": {"a": 5.666}, "sites": [["Zn", "4a", 0, 0, 0], ["Se", "4c", 0.25, 0.25, 0.25]], "relaxed_in": "r²SCAN", "starting_structure": "a measured one from the Crystallography Open Database"}, "values": {"host_band_gap_eV": 2.42, "stable_charges": [1, -1], "transition_levels": [{"charges": "+1/-1", "above_valence_band_eV": 1.76, "below_conduction_band_eV": 0.65}]}, "ground_state": {"method": "r²SCAN", "program": "our DFT code", "energy_above_hull_meV_per_atom": 0, "magnetic_order": "none"}, "notes_on_the_results": {"notes": ["VASP then relaxed the perfect cell and four of the defect's structures in HSE06, on the same lattice. The perfect cell's atoms hardly moved. The valence-band top is the perfect cell's highest level, moved by r²SCAN's step from its k-point to the true top, and the gap of 2.4 eV is HSE06's by our DFT code.", "With r²SCAN, VASP also relaxed the states that are stable or nearly so in a larger supercell, of 128 atoms whose images lie 16.0 Å apart, and corrected them likewise. That changed their energies by −0.03 eV at +1, −0.02 eV at 0 and −0.01 eV at −1. HSE06 wasn't run in that cell, and its energies at those charges are given the same changes.", "As the Fermi level rises through the gap, the defect's charge goes from +1 to −1. (+1/−1) lies 1.76 eV above the valence-band top and 0.65 eV below the conduction-band bottom. It takes more than one electron at once (negative U), and there the charge 0 lies 0.47 eV higher.", "Counting from the valence-band top, the study from r²SCAN's energies, in the same gap, has (+1/−1) at 1.63 eV.", "At a charge of +1, it has 1 Se at 1.48 Å, and one Zn atom has moved 0.7 Å away from it. At a charge of −1, it has 2 Zn at 1.73 to 1.80 Å, and one Zn atom has moved 0.7 Å towards it.", "The defect's own relaxation in HSE06 gained 0.01 eV at +1, 0.05 eV at 0 and 0.01 eV at −1.", "From H₂ gas at 1000 K and 1 bar, whatever else that would form, H⁺ costs 0.79 eV with the Fermi level at the valence-band top.", "The following capture's numbers are only for information, and aren't settled, since one of its two states isn't counted as stable. At a charge of −1 the defect can capture a hole from the valence-band top, which frees 1.29 eV. The atoms then move, by 8.0 amu^½ Å in mass-weighted distance, and give 0.80 eV to phonons, so the emission peaks at 0.49 eV. Of that relaxation, 0.09 eV is the correction for the cell's size, mostly for the ions' polarisation beyond it. The motion and its forces are only those within the cell. By the forces that set off that motion, the phonons' mean energy is 17 meV, and so the Huang–Rhys factor is 48. That makes the band 0.27 eV wide at half its height in the cold, and 0.49 eV at 300 K. The two states' parabolas cross 0.07 eV up, which is the classical barrier to capture without light. Any error in HSE06's gap passes into these energies. This capture is at the level (0/−1), 1.29 eV above the valence-band top and 1.12 eV below the conduction-band bottom. That isn't among the levels above, since the state at a charge of 0 misses being stable by 0.47 eV where it comes nearest. In that state, with one unpaired electron and 55% of the atoms' spin on one H, it has 4 Zn at 2.24 to 2.62 Å and 1 Se at 2.60 Å.", "HSE06 often makes so wide a gap too narrow, by a few tenths of an eV or, in the widest, by over 2 eV, so levels may lie further from one edge or both than is given, and one just inside the true gap may be missed."]}, "run_times": {"this_property": ["Our DFT code, r²SCAN single point (2 atoms, 6×6×6 k-mesh): 4 s on 4 vCPUs (Intel Xeon).", "Our DFT code, HSE06 single point (2 atoms, 6×6×6 k-mesh): 4 s on 16 vCPUs (Intel Xeon).", "Our DFT code, r²SCAN single point with band energies (2 atoms, 7×7×7 k-mesh, bands at 4 k-points): 4 s on 4 vCPUs (Intel Xeon).", "Our DFT code, r²SCAN DFPT Γ-point phonons, permittivity and Born charges with their ground state (2 atoms, 7×7×7 k-mesh, 10×10×10 k-mesh for the density and further k-points of its own for the field's response): 21 s on 4 vCPUs (Intel Xeon).", "pydefect, finite-size charge corrections, 21 runs: 2 to 3 s each on 4 vCPUs, summing to 43 s.", "Its runs, timed or not, include those on the perfect crystal, and the semilocal search for the defect's structures."]}}